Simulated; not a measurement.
{"formula": "Y3RuRh", "space_group": "P2_1/c", "property": "relaxed structure and formation energy", "method": {"name": "r²SCAN", "program": "dft", "known_error": "On alloys and other crystals with few anions or none in our tests, it missed measured formation enthalpies by 0.05 eV per atom and volumes by 1.5% on average. Its competing phases and elements may have used any of our builds. Put on one zero, their energies agreed within 0.13 meV per atom in nine of ten, but about one magnetic run in fifty ended in another state."}, "notes": ["A learned potential took the relaxation's first steps, and DFT finished it. No distortion of lower symmetry was looked for, except any that an order of spins or orbitals brings, so the crystal may be unstable against one.", "The hull is built from a list of measured and predicted phases of these elements, in the same method. Most of those were relaxed by a learned potential and then loosely by DFT, which in a few left the potential's cell as it was.", "In our tests the cohesive energies of 22 transition metals missed by 0.4 eV per atom on average, and a compound carries its elements' errors in proportion.", "The states at the Fermi level are averaged over about 0.1 eV.", "A label such as Y1 counts that element's sites, in the structure's order.", "The formation energy is relative to hcp Y (ferromagnetic in r²SCAN, unlike the real metal; the moments lower that metal by about 40 meV per Y atom), hcp Ru and fcc Rh.", "Our list of phases has no other structure of this formula, so none was compared."], "values": {"formation_energy_eV_per_atom": -0.489, "energy_above_hull_meV_per_atom": 63, "cohesive_energy_eV_per_atom": 5.31, "band_gap_eV": 0.0, "states_at_fermi_level_per_eV_per_atom": 0.62, "unenhanced_sommerfeld_coefficient_mJ_per_K2_per_mol_of_atoms": 1.47, "density_g_per_cm3": 6.74, "volume_Å3_per_atom": 23.18, "magnetic_order": "none", "dimensions_of_bonding": 3, "is_polar": false, "nearest_neighbours_Å": {"Y–Rh": 2.73, "Y–Ru": 2.76}, "neighbours": {"Y1": "4 Ru at 2.76 to 3.20 Å, 1 Rh at 2.91 Å and 9 Y at 3.23 to 3.79 Å", "Y2": "3 Rh (1 at 2.73, 1 at 2.98 and 1 at 3.05 Å), 2 Ru at 2.86 and 3.10 Å and 8 Y at 3.31 to 3.79 Å", "Y3": "2 Ru at 2.77 and 3.14 Å, 3 Rh (1 at 2.79, 1 at 2.98 and 1 at 3.08 Å) and 7 Y at 3.45 to 3.77 Å", "Ru": "8 Y at 2.76 to 3.20 Å and 1 Ru at 3.06 Å", "Rh": "7 Y at 2.73 to 3.08 Å and 1 Rh at 3.13 Å"}, "shortest_distances_of_other_pairs_Å": {"Ru–Rh": 3.51}, "lowest_mixture_of_other_formulas": [{"formula": "Y3RuRh2", "space_group": "Cmmm", "share_of_atoms": 0.45, "formation_energy_eV_per_atom": -0.706, "structure_is_from": "Alexandria"}, {"formula": "Y7Ru3", "space_group": "Pnma", "share_of_atoms": 0.417, "formation_energy_eV_per_atom": -0.326, "structure_is_by_analogy": true}, {"formula": "Y5Rh3", "space_group": "P4/ncc", "share_of_atoms": 0.133, "formation_energy_eV_per_atom": -0.737, "structure_is_by_analogy": true}], "energy_above_that_mixture_meV_per_atom": 63}, "structure": {"cell": {"a": 8.635, "b": 7.305, "c": 7.933, "beta": 112.09}, "sites": [["Y", "4e", 0.0271, 0.0097, 0.2128], ["Y", "4e", 0.2851, 0.6596, 0.1044], ["Y", "4e", 0.3601, 0.1974, 0.9693], ["Ru", "4e", 0.1023, 0.1752, 0.5658], ["Rh", "4e", 0.3835, 0.5219, 0.7949]], "relaxed_in": "r²SCAN", "before_relaxation": {"source": "a calculated one from the Alexandria database", "space_group": "P2_1/c", "cell": {"a": 8.62, "b": 7.371, "c": 7.95, "beta": 111.45}, "sites": [["Y", "4e", 0.03, 0.0076, 0.2124], ["Y", "4e", 0.2823, 0.6583, 0.1034], ["Y", "4e", 0.3613, 0.1958, 0.9669], ["Ru", "4e", 0.0996, 0.1774, 0.561], ["Rh", "4e", 0.3903, 0.5249, 0.7952]]}}, "notes_on_the_results": {"notes": ["No lower state came from starting with parallel or opposed spins."]}, "run_times": {"relaxation_and_ground_state": ["The learned potential PET-MAD, first guess at the structure, which DFT may not use (20 atoms): 14 s on 4 vCPUs (AMD EPYC).", "r²SCAN single point (20 atoms, 24 k-points, spin-polarised): 77 s on 4 vCPUs (Intel Xeon).", "r²SCAN single point, 11 runs: from 12 s (20 atoms, 72 k-points, spin-polarised, light settings) to 83 s (40 atoms, 36 k-points, spin-polarised, light settings) on 16 vCPUs, summing to 6.6 min.", "r²SCAN relaxation (20 atoms, 100 k-points, 6 steps): 44 s on 16 vCPUs (Intel Xeon).", "r²SCAN single point with band energies (20 atoms, 120 k-points, bands at 171 k-points): 59 s on 16 vCPUs (Intel Xeon).", "Together these used 2.3 vCPU-hours."]}}